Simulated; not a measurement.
{"formula": "Ca2Ir2Al", "space_group": "C2/c", "property": "electric field gradients and quadrupole couplings", "method": {"name": "r²SCAN", "program": "dft", "known_error": "These runs use's own PAW data, which differ from the ground state's."}, "notes": ["The gradients are for atoms at rest. Vzz is the tensor's principal value of largest size. A coupling is the size of eQVzz/h, for the isotope's tabulated quadrupole moment Q (Stone, IAEA, INDC(NDS)-0833, 2021).", "Spin–orbit coupling is left out, which can move the gradients at and beside Ir. In our tests it moved some heavy elements' by next to nothing, and Bi's in Bi₂Se₃ by over half."], "caution": "Some of these results are doubtful; see the notes after them.", "values": {"sites": {"Ca": {"Vzz_1e21_V_per_m2": 3.84, "asymmetry": 0.81, "isotope": "43Ca", "quadrupole_coupling_size_MHz": 3.79, "highest_NQR_line_MHz": 0.755}, "Ir": {"Vzz_1e21_V_per_m2": -33.0, "asymmetry": 0.24, "Vzz_axis": "towards a neighbouring Ir", "isotope": "191Ir", "quadrupole_coupling_size_MHz": 651, "highest_NQR_line_MHz": 329}, "Al": {"Vzz_1e21_V_per_m2": -3.5, "asymmetry": 0.66, "isotope": "27Al", "quadrupole_coupling_size_MHz": 12.4, "highest_NQR_line_MHz": 3.48}}}, "structure": {"cell": {"a": 9.94, "b": 5.744, "c": 7.457, "beta": 101.71}, "sites": [["Ca", "8f", 0.1465, 0.1356, 0.1424], ["Ir", "8f", 0.137, 0.3537, 0.5092], ["Al", "4e", 0, 0.581, 0.25]], "relaxed_in": "r²SCAN", "starting_structure": "a calculated one, made by putting other elements into a structure from the Materials Project or the Crystallography Open Database and relaxing it with the learned potential PET-OMat"}, "ground_state": {"method": "r²SCAN", "program": "dft", "energy_above_hull_meV_per_atom": 0, "magnetic_order": "none"}, "notes_on_the_results": {"notes": ["By Löwdin's projections in the DFT code, Ir's d orbitals hold 8.27 electrons, and dxy + dx²−y² − (dxz + dyz)/2 − dz² is +0.25, with z along the axis of Vzz. These counts move charge from anions to cations, so they compare only between sites with like neighbours, and to about 0.03 electron. A positive imbalance makes Vzz more positive, but uneven p orbitals, which aren't counted, often outweigh it.", "The gradient at Ir is less sure than the known error says.", "At Ca and Al, a coarser mesh of k-points may change the gradient by up to a quarter, or by 0.04 × 10²¹ V/m² where it is small.", "Where the asymmetry is near 1, Vzz's sign and axis say little.", "The remaining notes are on the crystal's structure and ground state.", "Learned potentials relaxed some other structures of this formula and put them higher, and DFT didn't calculate them, so one may still be lower.", "Spin–orbit coupling takes the ground state's density of states at the Fermi level from 0.48 to 0.61 per eV per atom."]}, "run_times": {"this_property": ["r²SCAN single point with electric field gradients (10 atoms, 1,960 k-points): 73 s on 16 vCPUs (Intel Xeon).", "r²SCAN single point with electric field gradients on a coarser k-mesh as a check (10 atoms, 968 k-points): 93 s on 4 vCPUs (Intel Xeon).", "r²SCAN single point (10 atoms, 480 k-points): 18 s on 16 vCPUs (AMD EPYC).", "Together these used 30 vCPU-minutes."]}}